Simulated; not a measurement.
{"formula": "C9H12ClN", "space_group": "P-1", "property": "relaxed structure and formation energy", "method": {"name": "r²SCAN+rVV10", "program": "dft", "known_error": "On molecular and organic crystals with hydrogen in our tests, none with a Hubbard U, it put 14 formation energies 0.1 eV per atom below their measured enthalpies, and made volumes 5% too small, on average. Its competing phases and elements may have used any of our builds. Put on one zero, their energies agreed within 0.13 meV per atom in nine of ten, but about one magnetic run in fifty ended in another state."}, "notes": ["The hull is built from a list of measured and predicted phases of these elements, in the same method. Most of those were relaxed by a learned potential and then loosely by DFT, which in a few left the potential's cell as it was.", "The formation energy leaves out zero-point energy, which matters with so much hydrogen.", "The cohesive energy is relative to free atoms, and not to free molecules.", "An organic compound can lie far above the hull and still keep, since its bonds change only over high barriers.", "The groups are judged by their atoms' distances, and leave out bonds to metals.", "A label such as C1 counts that element's sites, in the structure's order.", "The formation energy is relative to graphite, H₂ molecules, N₂ molecules and Cl₂ molecules.", "Our list of phases has no other structure of this formula, so none was compared.", "In a crystal of molecules, the gap in r²SCAN+rVV10 was typically 35 to 45% narrower than by G₀W₀ in our tests."], "structure": {"cell": {"a": 6.861, "b": 7.418, "c": 9.335, "alpha": 87.4, "beta": 83.05, "gamma": 67.58}, "sites": [["C", "2i", 0.0019, 0.2215, 0.3529], ["C", "2i", 0.1628, 0.0831, 0.124], ["C", "2i", 0.1782, 0.6305, 0.5592], ["C", "2i", 0.1791, 0.0948, 0.414], ["C", "2i", 0.186, 0.6578, 0.8634], ["C", "2i", 0.3418, 0.9597, 0.1812], ["C", "2i", 0.3501, 0.965, 0.3288], ["C", "2i", 0.3741, 0.714, 0.8299], ["C", "2i", 0.4282, 0.4166, 0.1876], ["H", "2i", 0.1319, 0.6713, 0.9792], ["H", "2i", 0.1465, 0.6451, 0.4467], ["H", "2i", 0.1453, 0.0916, 0.0095], ["H", "2i", 0.1785, 0.1056, 0.5298], ["H", "2i", 0.1951, 0.4841, 0.5981], ["H", "2i", 0.2188, 0.508, 0.8316], ["H", "2i", 0.3276, 0.6473, 0.5685], ["H", "2i", 0.2926, 0.3745, 0.2055], ["H", "2i", 0.3402, 0.8698, 0.8236], ["H", "2i", 0.3918, 0.5724, 0.1843], ["H", "2i", 0.4738, 0.8621, 0.111], ["H", "2i", 0.4918, 0.8699, 0.3746], ["N", "2i", -0.0009, 0.2118, 0.2082], ["Cl", "2i", 0.1005, 0.2349, 0.7753]], "relaxed_in": "r²SCAN+rVV10", "before_relaxation": {"source": "a measured one from the Crystallography Open Database", "space_group": "P-1", "cell": {"a": 6.962, "b": 7.594, "c": 9.464, "alpha": 86.06, "beta": 82.12, "gamma": 67.1}, "sites": [["C", "2i", 0.0027, 0.2277, 0.3541], ["C", "2i", 0.1628, 0.0914, 0.1292], ["C", "2i", 0.1763, 0.6267, 0.5594], ["C", "2i", 0.1772, 0.1022, 0.4143], ["C", "2i", 0.1821, 0.6512, 0.8609], ["C", "2i", 0.3379, 0.9691, 0.1865], ["C", "2i", 0.3453, 0.9746, 0.3314], ["C", "2i", 0.369, 0.7059, 0.8276], ["C", "2i", 0.4376, 0.4194, 0.1914], ["H", "2i", 0.1409, 0.6549, 0.9654], ["H", "2i", 0.1482, 0.6378, 0.4599], ["H", "2i", 0.1553, 0.0868, 0.0301], ["H", "2i", 0.1808, 0.1042, 0.5141], ["H", "2i", 0.1934, 0.4986, 0.5969], ["H", "2i", 0.2211, 0.5186, 0.83], ["H", "2i", 0.3052, 0.648, 0.5648], ["H", "2i", 0.3246, 0.3776, 0.2123], ["H", "2i", 0.3456, 0.8379, 0.8199], ["H", "2i", 0.4102, 0.5522, 0.1842], ["H", "2i", 0.4525, 0.8818, 0.1277], ["H", "2i", 0.4654, 0.8911, 0.3734], ["N", "2i", 0.0003, 0.2187, 0.2111], ["Cl", "2i", 0.1038, 0.2292, 0.777]]}}, "values": {"formation_energy_eV_per_atom": -0.102, "energy_above_hull_meV_per_atom": 194, "cohesive_energy_eV_per_atom": 4.6, "band_gap_eV": 2.99, "gap_is_direct": false, "least_direct_gap_eV": 3.03, "density_g_per_cm3": 1.29, "volume_Å3_per_atom": 9.48, "magnetic_order": "none", "covalent_groups_of_non_metals_per_formula_unit": {"C9H12N": 1}, "dimensions_of_bonding": 0, "is_polar": false, "nearest_neighbours_Å": {"C–H": 1.08, "C–N": 1.35, "H–Cl": 2.39}, "neighbours": {"C1": "1 N at 1.36 Å and 2 C at 1.39 and 1.49 Å", "C2": "1 H at 1.09 Å, 1 N at 1.35 Å and 1 C at 1.37 Å (N–C–C 121°)", "C3": "3 H (2 at 1.09 and 1 at 1.10 Å) and 1 C at 1.49 Å", "C4, C6 and C7": "1 H at 1.08 to 1.09 Å and 2 C at 1.37 to 1.39 Å (C–C–C 119 to 121°)", "C5": "2 H at 1.09 and 1.10 Å (108° apart), 1 N at 1.48 Å and 1 C at 1.50 Å (N–C–C 112°)", "C8": "1 H at 1.09 Å and 2 C at 1.33 and 1.50 Å (C–C–C 123°)", "C9": "2 H at 1.08 Å (116° apart) and 1 C at 1.33 Å", "H1, H2, H3, H4, H5, H6, H7, H8, H9, H10, H11 and H12": "1 C at 1.08 to 1.10 Å", "N": "3 C (1 at 1.35, 1 at 1.36 and 1 at 1.48 Å)", "Cl": "2 H at 2.39 and 2.44 Å (134° apart)"}, "lowest_mixture_of_other_formulas": [{"formula": "CH4", "space_group": "I-43m", "share_of_atoms": 0.435, "formation_energy_eV_per_atom": -0.258, "structure_is_from": "the Materials Project"}, {"formula": "C", "share_of_atoms": 0.304}, {"formula": "NH4Cl", "space_group": "P-43m", "share_of_atoms": 0.261, "formation_energy_eV_per_atom": -0.706, "structure_is_from": "the Materials Project"}], "energy_above_that_mixture_meV_per_atom": 194}, "measured": ["Measured at 173 K: a = 6.962 Å, b = 7.594 Å, c = 9.464 Å, α = 86.06°, β = 82.12° and γ = 67.10° (Bentivoglio et al., IUCrData, 2017; COD 1546668). The relaxed volume is 4.5% smaller. In the measured cell, the relaxed fractional coordinates put every atom but H within 0.09 Å of its measured place, and every H within 0.25 Å. A measured place of H is often rough, above all where it was found with X-rays, which hardly see H and put it too near the atom that it is bonded to.", "Measured: volume 9.92 Å³/atom (173 K, diffraction)."], "notes_on_the_results": {"notes": ["DFT reaches this structure both by itself and after a learned potential has taken the relaxation's first steps. No distortion of lower symmetry was looked for, except any that an order of spins or orbitals brings, so the crystal may be unstable against one.", "The strongest bonds, judged by their lengths, form separate C₉H₁₂N groups and single Cl atoms, and the shortest contact between those is H–H at 2.35 Å. That joins two of one kind of part, and not parts of different kinds. Between atoms other than H it is C–Cl at 3.42 Å.", "No moments survive from a start with parallel spins.", "The band gap is indirect, from a point near k = (0.24, 0.17, 0.36) to the zone-boundary point k = (0, 0.5, 0). The least direct gap lies at a point near k = (0.22, 0.29, 0.22). Here k is in the reciprocal axes of the conventional cell."]}, "run_times": {"relaxation_and_ground_state": ["The learned potential PET-MAD, first guess at the structure, which DFT may not use (46 atoms): 42 s on 4 vCPUs (AMD EPYC).", "r²SCAN+rVV10 single point, 2 runs (46 atoms, 24 k-points, spin-polarised): 9 to 12 s each on 16 vCPUs (AMD EPYC).", "r²SCAN+rVV10 relaxation, 4 runs (46 atoms): from 18 s (24 k-points, 14 steps) to 22 s (100 k-points, 2 steps) on 16 vCPUs, summing to 81 s.", "r²SCAN+rVV10 single point with band energies, 3 runs (46 atoms, 24 k-points): from 7 s (bands at 15 k-points) to 44 s (bands at 68 k-points) on 16 vCPUs, summing to 67 s.", "Together these used 48 vCPU-minutes."]}}